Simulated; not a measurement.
{"formula": "TmCuW2O8", "space_group": "P2/c", "property": "band gap under pressure", "method": {"name": "r²SCAN, from cells of slightly less and more volume with the shape and atoms relaxed, at 0 K", "program": "our DFT code", "known_error": "In our tests of r²SCAN on nine mostly stiff crystals without moments, the gap's dE/d ln V was on average 1.0 eV from the measured one and its dE/dP 7 meV per GPa, though a soft crystal's error per GPa can be many times that; none of those tests used our PAW files with 4f in the core."}, "notes": ["The slopes leave out spin–orbit coupling, which can change them.", "The remaining notes are on the crystal's structure and ground state.", "Tm is calculated as trivalent, with its 4f electrons held in the core, so their moment and levels are left out. Its PAW file is pslibrary's, regenerated with an added f projector that was set by agreement with VASP.", "r²SCAN binds monovalent Cu in oxides too weakly against divalent Cu and the metal, by about 0.1 eV for each Cu atom in our test against measurement. So it makes Cu₂O unstable against CuO and Cu, though the real one is stable. Tm's empty 4f level may really lie below the conduction band, and narrow the gap.", "r²SCAN puts Cu's and Ag's filled d levels too high, so such a compound's gap is typically 0.8 to 1.5 eV too narrow, and can close.", "The ground state's values with spin–orbit coupling are our DFT code's without it, plus the changes that VASP finds in r²SCAN, since our DFT code can't add it with our PAW files that hold 4f electrons in the core."], "caution": "Some of these results are doubtful; see the notes after them.", "structure": {"cell": {"a": 4.978, "b": 5.845, "c": 10.814, "beta": 114.51}, "sites": [["Tm", "2e", 0, 0.1844, 0.25], ["Cu", "2f", 0.5, 0.7898, 0.25], ["W", "4g", 0.2355, 0.3219, 0.9853], ["O", "4g", 0.1541, 0.4113, 0.6136], ["O", "4g", 0.2157, 0.1323, 0.1116], ["O", "4g", 0.2708, 0.1294, 0.8633], ["O", "4g", 0.3446, 0.3878, 0.4043]], "relaxed_in": "r²SCAN", "starting_structure": "a measured one from the Crystallography Open Database"}, "values": {"gap_slope_with_pressure_meV_per_GPa": null, "gap_slope_with_log_volume_eV": null, "least_direct_gap_slope_with_log_volume_eV": null, "hydrostatic_bulk_modulus_GPa": 105}, "ground_state": {"method": "r²SCAN", "program": "our DFT code", "energy_above_hull_meV_per_atom": 9, "band_gap_eV": 1.09, "band_gap_with_spin_orbit_eV": 1.06, "magnetic_order_without_4f_moments": "none"}, "notes_on_the_results": {"notes": ["With 2% less and more volume (steps of 0.02 in ln V), and the shape and atoms relaxed, the pressure changes by +2.12 and −2.09 GPa, which is a bulk modulus of 105 GPa. Each 1% of volume changes a by 0.10%, b by 0.75% and c by 0.32%, and the angles too.", "The r²SCAN gap changes by −29 meV when squeezed and by +44 meV when stretched. Those make no single slope. The squeezed side alone gives a dE/d ln V of 1.46 eV and the stretched side 2.18, and neither counts as a result.", "The least direct gap changes by −24 meV when squeezed and by +38 meV when stretched. Those make no single slope. The squeezed side alone gives a dE/d ln V of 1.19 eV and the stretched side 1.88, and neither counts as a result."]}, "run_times": {"this_property": ["Our DFT code, r²SCAN relaxation in a fixed cell, 9 runs (24 atoms, 140 k-points): from 18 s (4 steps) to 55 s (6 steps) on 16 vCPUs, summing to 5.3 min.", "Our DFT code, r²SCAN single point with band energies, 3 runs (24 atoms, 36 k-points): from 10 s (bands at 62 k-points) to 14 s (bands at 58 k-points) on 16 vCPUs (AMD EPYC), summing to 35 s.", "Together these used 94 vCPU-minutes."]}}